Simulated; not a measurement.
{"step": "RuF2* → RuF* + F*", "face": "Ru(0001)", "about": "Part of a network of reactions for the thermal atomic layer deposition of Ru on itself. The slab was cut from the crystal at rev-vdW-DF2's lattice (a = 2.711, c = 4.276 Å), and is 6.4 Å thick, with its lowest 50% of atoms held. In rev-vdW-DF2's tests of this slab with Cl, CO and an adatom, a finer k-mesh than the energies' moved an energy of adsorption by up to 0.01 eV (0.5%), a wider cell (where the site was the same) by 0.01 eV (0.6%), and more held layers by 0.07 eV (3.3%), where the percentages are of those energies' mean size.", "method": "Plane-wave PAW DFT in our DFT code. rev-vdW-DF2 made the structures and vibrations, from starts that learned potentials proposed, and r²SCAN+rVV10, optB88-vdW and RPBE are single points on those structures. optB88-vdW is close kin to rev-vdW-DF2, so their agreement shows little, and RPBE has no dispersion, so it binds large fragments too weakly. A star marks what is adsorbed. Each fragment is alone in its cell on a clean face, where a film that grows is crowded and rough. Energies are electronic, with no zero-point energy unless they say so. The slab is Ru64, with its lowest 32 atoms held, in a cell of 1.02 nm² by 22.5 Å, with a dipole correction. Its k-mesh is 2×2 shifted for structures and 3×3 shifted for energies, which are extrapolated from a Gaussian smearing of 0.2 eV. Each energy had a search for lower electronic states. rev-vdW-DF2's also tested for a magnet, and the other methods have spin only where it found one. Wavenumbers are with the slab held still, so by the reduced mass the stretch of a bond to one of its atoms is too low, by up to about half where that atom is much the lighter. Reactants and products are each at their lowest found, and apart, from runs that aren't among those timed here. Atoms count as bonded within 1.22 times the sum of their covalent radii plus 0.1 Å, and hollows of different stacking aren't told apart.", "search": "The learned potential PET-MAD began 18 scans and 40 guesses with the bonds half made, and refined the lowest, which it also tried at 24 other places. Another learned potential climbed from 32 copies of the lowest tops. DFT tried 4 of the lowest paths, and a lower one may exist. Moves between sites and conformers are taken to be faster than the step. One calculator jumped between all these structures, which is the likely cause of any warning on its trajectory's energy.", "known_errors": ["Against 15 barriers of small molecules on Ru, Rh, Ir and NiAl, derived from measurements (three are those of functionals that match molecular beams, one of them RPBE), the mean absolute error was 0.41 eV (46% of the mean size) in rev-vdW-DF2, 0.50 (55%) in r²SCAN+rVV10, 0.35 (39%) in optB88-vdW and 0.16 (18%) in RPBE. On average rev-vdW-DF2 put the 7 from the gas 0.56 eV (77%) too low, the 5 splittings on the surface 0.29 eV (31%) too low and the 3 recombinations 0.28 eV (22%) too high. In rev-vdW-DF2, 29 differences between them of over 0.2 eV (0.87 on average) were 58% off, and 86% had the right sign. So rev-vdW-DF2 missed our pass mark (0.2 eV and 25%, with differences under 50% off and 85% right in sign). RPBE met it. Trends between faces are barely tested. No measured case had a halogen, a precursor or a large ligand, or was on Mo or a silicide.", "In all 26 whole reactions that were checked against tabulated enthalpies (of metal halides, carbonyls and RuO₄), all four methods put the way from the gaseous precursor to the film too far uphill, by a mean 1.6 to 1.9 eV a molecule (47% to 57% of the mean size). Their spread doesn't show this error, and how it's shared among the steps is unknown.", "A random 162 steps were searched again on PET-MAD alone, about three times as hard and from another seed. In rev-vdW-DF2 its top was over 0.1 eV lower (about 14% of a typical barrier) in 24, and that much higher in 11. Only 10 of the lower ones were converged saddles that lead to the products, and those were at most 0.5 eV lower.", "As a test of the program alone, VASP made r²SCAN+rVV10 single points on the same structures for 1099 steps of smaller fragments without spin. Its barriers differed from our DFT code's by a mean 0.004 eV (0.6% of their mean size), and by at most 0.03."], "outcome": "The top is a saddle that was converged on DFT's forces, with a negative curvature along its mode. DFT relaxations from its two sides gave the structures before and after it. Those could stop at 0.05 eV/Å, so either may be a shelf and no true minimum.", "top_above_the_reactants_eV": {"rev-vdW-DF2": 0.16, "r²SCAN+rVV10": 0.18, "optB88-vdW": 0.15, "RPBE": 0.15, "range": "0.03 eV, 19% of their mean size (0.03 eV without RPBE)"}, "reaction_energy_eV": {"rev-vdW-DF2": -0.41, "r²SCAN+rVV10": -0.42, "optB88-vdW": -0.41, "RPBE": -0.38, "range": "0.04 eV, 10% of their mean size (0.01 eV without RPBE)", "signs": "agree"}, "rates": {"about": "By transition-state theory, at kT/h over the highest in free energy of the top and the two sides, with no tunnelling, diffusion or count of equivalent paths. Where two fragments meet, a constant is per site, and is to be multiplied by both coverages. The adsorbate's atoms vibrate harmonically on a rigid slab, with imaginary modes and those under 50 cm⁻¹ raised to that, which understates the entropy of what is loosely bound.", "°C": [200, 300, 400], "forward": {"rev-vdW-DF2_zero_point_change_to_the_top_eV": -0.02, "rev-vdW-DF2_prefactor_over_the_top_at_300_°C_per_s": "8.8e+12", "log10_rate_constant_per_s": {"rev-vdW-DF2": [11.4, 11.7, 11.9], "r²SCAN+rVV10": [11.1, 11.5, 11.7], "optB88-vdW": [11.5, 11.7, 11.9], "RPBE": [11.5, 11.8, 12.0], "range": [0.4, 0.3, 0.3], "range_without_RPBE": [0.4, 0.2, 0.2]}}, "backward": {"rev-vdW-DF2_zero_point_change_to_the_top_eV": -0.01, "rev-vdW-DF2_prefactor_over_the_top_at_300_°C_per_s": "5.5e+12", "log10_rate_constant_per_s": {"rev-vdW-DF2": [6.8, 7.8, 8.6], "r²SCAN+rVV10": [6.4, 7.6, 8.3], "optB88-vdW": [6.9, 7.9, 8.6], "RPBE": [7.2, 8.1, 8.8], "range": [0.8, 0.5, 0.5], "range_without_RPBE": [0.5, 0.3, 0.3]}}}, "in_rev-vdW-DF2": {"apart": {"RuF2*": "Ru to 3 Ru; F to 1 Ru", "RuF*": "Ru to 3 Ru", "F*": "F to 3 Ru"}, "along_the_path": {"before": {"eV_against_the_top_on_the_structures_mesh": -0.16, "parting_Ru1–F3_Å": 2.05, "bonded": "Ru to 3 Ru; F to 1 Ru"}, "top": {"eV_against_the_top_on_the_structures_mesh": 0.0, "parting_Ru1–F3_Å": 2.54, "bonded": "Ru to 3 Ru; F to 1 Ru"}, "after": {"eV_against_the_top_on_the_structures_mesh": -0.42, "parting_Ru1–F3_Å": 4.74, "bonded": "Ru to 3 Ru; F to 3 Ru"}}, "at_the_top": {"bonds_to_the_slab_Å": {"Ru1–Ru(s)": [2.35, 2.35, 2.52], "F3–Ru(s)": [2.04]}, "own_bonds_Å": {"Ru1–F2": 1.87}, "bader_charge_e": -0.65, "bader_charges_e": {"Ru1": 0.55, "F2": -0.56, "F3": -0.63}, "work_function_eV": {"clean": 5.3, "with_it": 6.04}, "d_band_centre_of_the_bonded_atoms_when_clean_eV": -1.46, "largest_move_of_a_slab_atom_Å": 0.14, "wavenumbers_cm-1": "143i 42 71 75 142 146 202 414 613", "structure_Å": "Ru1 0.00 0.00 1.76; F2 0.02 -0.33 3.60; F3 -0.06 2.53 1.98; Ru(s) -1.46 -0.67 0.05; Ru(s) 0.00 1.86 0.06; Ru(s) 1.46 -0.67 0.05"}}, "run_times": ["a search for a fragment's poses with the learned potential PET-MAD (67 atoms): 358 s on 16 vCPUs (AMD EPYC).", "a search for a step's saddles with the learned potential PET-MAD (67 atoms): 688 s on 16 vCPUs (AMD EPYC).", "rev-vdW-DF2 search for a saddle and its ends in our DFT code, with the learned potential PET-MAD choosing the steps, 2 runs (67 atoms): 780 to 1,056 s each on 16 vCPUs (AMD EPYC).", "rev-vdW-DF2 relaxation of a slab in our DFT code (64 atoms): 29 s on 16 vCPUs (AMD EPYC).", "rev-vdW-DF2 single point on a slab in our DFT code, with a search for lower electronic states, 3 runs (64 to 67 atoms): 16 to 310 s each on 16 vCPUs (AMD EPYC).", "r²SCAN+rVV10 single point on a slab in our DFT code, with a search for lower electronic states, 2 runs (64 to 67 atoms): 130 to 169 s each on 16 vCPUs (AMD EPYC).", "optB88-vdW single point on a slab in our DFT code, with a search for lower electronic states, 2 runs (64 to 67 atoms): 32 to 50 s each on 16 vCPUs (AMD EPYC).", "RPBE single point on a slab in our DFT code, with a search for lower electronic states, 2 runs (64 to 67 atoms): 24 to 45 s each on 16 vCPUs (AMD EPYC).", "searches for saddles and their ends with a learned potential, and not DFT (67 atoms): 10 s on one shared H100.", "rev-vdW-DF2 force constants of an adsorbate by finite differences in our DFT code (67 atoms): 324 s on 16 vCPUs (AMD EPYC)."]}